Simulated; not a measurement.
{"formula": "BiVO2(SeO3)2", "space_group": "P2_1/c", "property": "cell", "units": {"volume": "Å³ per atom", "a": "Å", "b": "Å", "c": "Å", "β": "degrees"}, "notes": ["A calculated cell leaves out zero-point and thermal expansion, unless its method names them.", "The starting structure is a measured one from the Crystallography Open Database, with 96 atoms in the primitive cell.", "The ground states with a U are in PBE+U (U = 2.4 eV on V).", "A method without structure_from relaxed the crystal itself. Its time sums all of its runs on this crystal, with any search of magnetic orders. A method with structure_from starts from that ground state, whose runs its time leaves out, and so does one with relaxed_again_from, which then relaxes the crystal by its own method. Runs on elements and free atoms, which many crystals share, are mostly left out too. Machines differ, so like runs' times can differ severalfold. K-points are counted before symmetry."], "caution": "Some of these results are doubtful; see the notes after them.", "calculated": {"the local density approximation": [{"method": "LDA", "program": "our DFT code", "values": {"volume": 12.98, "a": 6.662, "b": 7.036, "c": 26.585, "β": 90.82}, "vCPU_hours": 1.8, "longest_run": "Our DFT code, LDA single point with band energies (96 atoms, 12 k-points, bands at 37 k-points): 68 s on 16 vCPUs (AMD EPYC)"}], "GGAs": [{"method": "AM05", "program": "VASP 6.6.1", "values": {"volume": 14.14, "a": 6.903, "b": 7.147, "c": 27.514, "β": 90.13}}, {"method": "BLYP", "program": "our DFT code", "caution": "Some of these results are doubtful; see the notes after them.", "values": {"volume": 23.82, "a": 7.844, "b": 7.264, "c": 40.134, "β": 90.91}, "vCPU_hours": 5.5, "longest_run": "Our DFT code, BLYP relaxation (96 atoms, 12 k-points, 33 steps): 5.6 min on 16 vCPUs (AMD EPYC)"}, {"method": "PBE", "program": "our DFT code", "caution": "Some of these results are doubtful; see the notes after them.", "values": {"volume": 15.16, "a": 7.107, "b": 7.225, "c": 28.353, "β": 88.59}, "vCPU_hours": 4.3, "longest_run": "Our DFT code, PBE relaxation (96 atoms, 12 k-points, 12 steps): 2.3 min on 16 vCPUs (Intel Xeon)"}, {"method": "PBEsol", "program": "our DFT code", "values": {"volume": 13.67, "a": 6.8, "b": 7.123, "c": 27.094, "β": 90.5}, "vCPU_hours": 1.8, "longest_run": "Our DFT code, PBEsol single point with band energies (96 atoms, 12 k-points, bands at 45 k-points): 86 s on 16 vCPUs (AMD EPYC)"}, {"method": "PBEsol", "program": "VASP 6.6.1", "values": {"volume": 13.68, "a": 6.802, "b": 7.127, "c": 27.099, "β": 90.49}}, {"method": "revPBE", "program": "our DFT code", "caution": "Some of these results are doubtful; see the notes after them.", "values": {"volume": 19.92, "a": 8.33, "b": 7.291, "c": 31.567, "β": 85.98}, "vCPU_hours": 6.7, "longest_run": "Our DFT code, revPBE relaxation, unconverged (96 atoms, 12 k-points, 40 steps): 9.9 min on 16 vCPUs (Intel Xeon)"}, {"method": "RPBE", "program": "our DFT code", "caution": "Some of these results are doubtful; see the notes after them.", "values": {"volume": 21.02, "a": 7.527, "b": 9.102, "c": 29.457, "β": 88.93}, "vCPU_hours": 6.8, "longest_run": "Our DFT code, RPBE relaxation (96 atoms, 9 k-points, 14 steps): 4.8 min on 16 vCPUs (AMD EPYC)"}], "GGAs with dispersion forces": [{"method": "optB86b-vdW", "program": "VASP 6.6.1", "values": {"volume": 13.77, "a": 6.798, "b": 7.164, "c": 27.148, "β": 90.41}}, {"method": "optB88-vdW", "program": "VASP 6.6.1", "values": {"volume": 13.92, "a": 6.82, "b": 7.185, "c": 27.276, "β": 90.38}}, {"method": "PBE+D3", "program": "our DFT code", "values": {"volume": 13.93, "a": 6.818, "b": 7.179, "c": 27.314, "β": 90.1}, "vCPU_hours": 2.6, "longest_run": "Our DFT code, PBE+D3 single point (96 atoms, 32 k-points): 2.3 min on 16 vCPUs (AMD EPYC)"}, {"method": "rev-vdW-DF2", "program": "VASP 6.6.1", "values": {"volume": 13.84, "a": 6.811, "b": 7.171, "c": 27.204, "β": 90.39}}, {"method": "revPBE+D3", "program": "our DFT code", "values": {"volume": 13.92, "a": 6.803, "b": 7.194, "c": 27.315, "β": 89.76}, "vCPU_hours": 2.4, "longest_run": "Our DFT code, revPBE+D3 relaxation (96 atoms, 9 k-points, 10 steps): 2.6 min on 16 vCPUs (AMD EPYC)"}, {"method": "rVV10", "program": "VASP 6.6.1", "values": {"volume": 14.14, "a": 6.856, "b": 7.223, "c": 27.416, "β": 90.4}}, {"method": "vdW-DF-cx", "program": "VASP 6.6.1", "values": {"volume": 13.64, "a": 6.777, "b": 7.143, "c": 27.048, "β": 90.42}}, {"method": "vdW-DF2", "program": "VASP 6.6.1", "values": {"volume": 15.03, "a": 7.005, "b": 7.33, "c": 28.095, "β": 90.04}}, {"method": "vdW-DF3-opt2", "program": "VASP 6.6.1", "values": {"volume": 13.71, "a": 6.784, "b": 7.156, "c": 27.112, "β": 90.44}}], "meta-GGAs": [{"method": "LAK", "program": "VASP 6.6.1", "values": {"volume": 14.26, "a": 6.904, "b": 7.181, "c": 27.615, "β": 90.24}}, {"method": "MS2", "program": "VASP 6.6.1", "values": {"volume": 13.87, "a": 6.847, "b": 7.122, "c": 27.297, "β": 90.21}}, {"method": "revTPSS", "program": "VASP 6.6.1", "values": {"volume": 13.97, "a": 6.868, "b": 7.169, "c": 27.247, "β": 90.47}}, {"method": "r²SCAN", "program": "our DFT code", "values": {"volume": 13.87, "a": 6.836, "b": 7.13, "c": 27.323, "β": 90.32}, "vCPU_hours": 2.8, "longest_run": "Our DFT code, r²SCAN single point with band energies (96 atoms, 12 k-points, bands at 32 k-points): 2.2 min on 16 vCPUs (AMD EPYC)"}, {"method": "r²SCAN", "program": "VASP 6.6.1", "values": {"volume": 13.88, "a": 6.838, "b": 7.132, "c": 27.318, "β": 90.33}}, {"method": "r²SCAN+D3", "program": "our DFT code", "values": {"volume": 13.6, "a": 6.771, "b": 7.109, "c": 27.122, "β": 90.39}, "vCPU_hours": 2.2, "longest_run": "Our DFT code, r²SCAN+D3 relaxation (96 atoms, 12 k-points, 10 steps): 2.3 min on 16 vCPUs (Intel Xeon)"}, {"method": "r²SCAN+D4", "program": "our DFT code", "values": {"volume": 13.63, "a": 6.779, "b": 7.108, "c": 27.147, "β": 90.41}, "vCPU_hours": 2.5, "longest_run": "Our DFT code, r²SCAN+D4 single point with band energies (96 atoms, 12 k-points, bands at 42 k-points): 2.1 min on 16 vCPUs (AMD EPYC)"}, {"method": "r²SCAN+rVV10", "program": "our DFT code", "values": {"volume": 13.53, "a": 6.758, "b": 7.1, "c": 27.063, "β": 90.49}, "vCPU_hours": 2.2, "longest_run": "Our DFT code, r²SCAN+rVV10 single point with band energies (96 atoms, 12 k-points, bands at 36 k-points): 93 s on 16 vCPUs (AMD EPYC)"}, {"method": "SCAN", "program": "VASP 6.6.1", "values": {"volume": 13.76, "a": 6.814, "b": 7.118, "c": 27.232, "β": 90.3}}], "functionals with a Hubbard U": [{"method": "PBE+U", "program": "our DFT code", "caution": "Some of these results are doubtful; see the notes after them.", "values": {"volume": 15.14, "a": 7.11, "b": 7.211, "c": 28.355, "β": 88.61}, "vCPU_hours": 4.0, "longest_run": "Our DFT code, PBE+U single point with band energies (96 atoms, 30 k-points, bands at 45 k-points): 2.2 min on 16 vCPUs (Intel Xeon)"}], "hybrid functionals": [{"method": "B3LYP", "program": "our DFT code", "caution": "Some of these results are doubtful; see the notes after them.", "values": {"volume": 16.26, "a": 7.401, "b": 7.226, "c": 29.232, "β": 86.75}, "vCPU_hours": 17, "longest_run": "Our DFT code, B3LYP relaxation (96 atoms, 4 k-points, 15 steps): 15 min on 32 vCPUs (AMD EPYC)"}, {"method": "HSE06", "program": "our DFT code", "caution": "Some of these results are doubtful; see the notes after them.", "values": {"volume": 14.53, "a": 6.998, "b": 7.189, "c": 27.727, "β": 88.71}, "vCPU_hours": 14, "longest_run": "Our DFT code, HSE06 relaxation (96 atoms, 4 k-points, 13 steps): 9.0 min on 32 vCPUs (Intel Xeon)"}, {"method": "HSE06+D3", "program": "our DFT code", "values": {"volume": 13.4, "a": 6.724, "b": 7.092, "c": 26.979, "β": 90.18}, "vCPU_hours": 6.7, "longest_run": "Our DFT code, HSE06+D3 relaxation (96 atoms, 4 k-points, 9 steps): 5.7 min on 32 vCPUs (Intel Xeon)"}, {"method": "HSEsol", "program": "our DFT code", "values": {"volume": 13.43, "a": 6.761, "b": 7.068, "c": 26.989, "β": 90.35}, "vCPU_hours": 103, "longest_run": "Our DFT code, HSEsol relaxation (96 atoms, 4 k-points, 10 steps): 2.2 h on 32 vCPUs (Intel Xeon)"}, {"method": "PBE0", "program": "our DFT code", "values": {"volume": 14.37, "a": 6.957, "b": 7.189, "c": 27.596, "β": 89.08}, "vCPU_hours": 7.2, "longest_run": "Our DFT code, PBE0 relaxation (96 atoms, 4 k-points, 15 steps): 6.0 min on 32 vCPUs (AMD EPYC)"}, {"method": "r²SCAN0", "program": "our DFT code", "values": {"volume": 13.64, "a": 6.797, "b": 7.091, "c": 27.178, "β": 90.15}, "vCPU_hours": 9.1, "longest_run": "Our DFT code, r²SCAN0 relaxation (96 atoms, 4 k-points, 11 steps): 8.1 min on 32 vCPUs (AMD EPYC)"}, {"method": "r²SCANh", "program": "our DFT code", "values": {"volume": 13.78, "a": 6.818, "b": 7.115, "c": 27.277, "β": 90.18}, "vCPU_hours": 6.2, "longest_run": "Our DFT code, r²SCANh single point with band energies (96 atoms, 9 k-points, bands at 3 k-points): 4.5 min on 32 vCPUs (AMD EPYC)"}]}, "without_a_value": [{"methods": ["BEEF-vdW in VASP", "PBE in VASP"], "why": "It gave no result. It was stopped before it finished."}, {"methods": ["r²SCAN in ABINIT"]}, {"methods": ["r²SCAN-L in VASP"], "why": "Our set-up doesn't run it."}, {"methods": ["OFR2 in VASP"], "why": "Our set-up doesn't run it."}], "notes_on_the_results": {"notes_on_several_methods": [{"methods": ["BLYP", "PBE", "revPBE", "RPBE", "PBE+U", "B3LYP", "HSE06"], "note": "Its relaxation moved far from the starting structure, so its bonding may differ from the real crystal's."}]}}